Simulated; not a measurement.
{"formula": "BaVWO6", "space_group": "C2", "property": "magnetic ground state among collinear orders", "method": {"name": "r²SCAN+U (U = 1 eV on V and 3 eV on W)", "program": "dft", "known_error": "On oxides and halides with a U in our tests, it told rightly whether a magnet has a net moment or is an antiferromagnet in 158 of 184, missed measured ordered moments by 0.3 μB on average, and gave an order to 10 of 11 that really have none. Its competing phases and elements may have used one too. Put on one zero, their energies agreed within 0.13 meV per atom in nine of ten, but about one magnetic run in fifty ended in another state."}, "notes": ["The moments are spins alone, and a site's is that within a sphere whose radius is about 0.4 of its atom's shortest bond.", "A label such as O2 counts that element's sites, in the structure's order.", "The values with spin–orbit coupling rest on a further run, with no atom moved and the spins started along c. All the others leave it out.", "A U can give moments to a compound with one d electron that really has none, as it does the metal SrVO₃, and VO₂, whose ions really pair."], "caution": "Some of these results are doubtful; see the notes after them.", "values": {"magnetic_order": "ferromagnetic", "kind_of_order_is_decided_in_this_method": false, "net_moment_μB_per_formula_unit": 1.0, "magnetisation_T": 0.088, "site_moments_μB": {"V": 0.8, "O2": -0.04}, "with_spin_orbit": {"sizes_of_spin_moments_μB": {"V": 0.8}, "net_spin_moment_μB_per_formula_unit": 1.0}, "without_it_on_the_same_k_points": {"sizes_of_spin_moments_μB": {"V": 0.8}, "net_spin_moment_μB_per_formula_unit": 1.0}, "list_of_orders": [{"order": "parallel spins", "energy_meV_per_magnetic_atom": 0}, {"order": "spins opposed in none of the V–V pairs at 5.10 Å, none at 5.23 Å and all at 5.69 Å", "energy_meV_per_magnetic_atom": 0.1}, {"order": "spins opposed in none of the V–V pairs at 5.10 Å, half at 5.23 Å and none at 5.69 Å", "energy_meV_per_magnetic_atom": 1.5}, {"order": "spins opposed in none of the V–V pairs at 5.10 Å, all at 5.23 Å and all at 5.69 Å", "energy_meV_per_magnetic_atom": 2.9}, {"order": "spins opposed in all of the V–V pairs at 5.10 Å, half at 5.23 Å and none at 5.69 Å", "energy_meV_per_magnetic_atom": 3.4}]}, "structure": {"cell": {"a": 5.1, "b": 9.128, "c": 5.693, "beta": 91.74}, "sites": [["Ba", "2a", 0, 0, 0], ["V", "2b", 0, 0.3397, 0.5], ["W", "2b", 0, 0.6646, 0.5], ["O", "4c", 0.1089, 0.5034, 0.3118], ["O", "4c", 0.2036, 0.8009, 0.3105], ["O", "4c", 0.2041, 0.1997, 0.302]], "relaxed_in": "r²SCAN+U (U = 1 eV on V and 3 eV on W)", "starting_structure": "a calculated one from the Alexandria database"}, "ground_state": {"method": "r²SCAN+U", "program": "dft", "energy_above_hull_meV_per_atom": 48}, "notes_on_the_results": {"notes": ["By their coarse meshes of k-points, the list's energies can be several meV off.", "The magnetic order is undecided, since the lowest states are too close to rank with confidence. One of them has opposed spins and no net moment, and the values are for another.", "This is the lowest state found from eight collinear starts. The list's distances and energies, per V, are from rougher runs with fewer k-points, on the structure relaxed from parallel spins. With the full k-points, and relaxed only where that promised a gain, the best other state lies 0.1 meV per V higher. In the rougher runs, an opposed order at +2.9 meV per V has a gap in r²SCAN+U that is 0.14 eV wider than parallel spins'. The list leaves out further states, from +2.9 up.", "The electrons with a U may settle in several states, and this is the lowest that a search found in this cell."]}}